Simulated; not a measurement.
{"formula": "TaW2Si6", "space_group": "C222", "property": "relaxed structure and formation energy", "method": {"name": "r²SCAN", "program": "our DFT code", "known_error": "On alloys and other crystals with few anions or none in our tests, it missed measured formation enthalpies by 0.05 eV per atom and volumes by 1.5% on average. Its competing phases and elements may have used any of our builds. Put on one zero, their energies agreed within 0.13 meV per atom in nine of ten, but about one magnetic run in fifty ended in another state."}, "notes": ["A learned potential took the relaxation's first steps, and DFT finished it. No distortion of lower symmetry was looked for, except any that an order of spins or orbitals brings, so the crystal may be unstable against one.", "The values with spin–orbit coupling rest on a further run, with no atom moved. All the others leave it out. In our tests on six compounds, our DFT code and VASP differed by 0.01 eV per atom on average in the coupling's effect on the formation energy.", "The hull is built from a list of measured and predicted phases of these elements, in the same method. Most of those were relaxed by a learned potential and then loosely by DFT, which in a few left the potential's cell as it was.", "In our tests the cohesive energies of 22 transition metals missed by 0.4 eV per atom on average, and a compound carries its elements' errors in proportion.", "The states at the Fermi level are averaged over about 0.1 eV.", "A label such as Si1 counts that element's sites, in the structure's order.", "The formation energy is relative to bcc Ta, bcc W and diamond Si.", "Our list of phases has no other structure of this formula, so none was compared."], "structure": {"cell": {"a": 4.677, "b": 8.044, "c": 6.538}, "sites": [["Ta", "2a", 0, 0, 0], ["W", "4k", 0.25, 0.25, 0.665], ["Si", "4g", 0, 0.338, 0], ["Si", "8l", 0.2418, 0.4186, 0.3343]], "relaxed_in": "r²SCAN", "before_relaxation": {"source": "a calculated one from the Alexandria database", "space_group": "C222", "cell": {"a": 4.71, "b": 8.102, "c": 6.574}, "sites": [["Ta", "2a", 0, 0, 0], ["W", "4k", 0.25, 0.25, 0.6652], ["Si", "4g", 0, 0.3379, 0], ["Si", "8l", 0.242, 0.4186, 0.3343]]}}, "values": {"formation_energy_eV_per_atom": -0.307, "energy_above_hull_meV_per_atom": 55, "cohesive_energy_eV_per_atom": 6.07, "band_gap_eV": 0.0, "states_at_fermi_level_per_eV_per_atom": 0.21, "unenhanced_sommerfeld_coefficient_mJ_per_K2_per_mol_of_atoms": 0.51, "density_g_per_cm3": 9.68, "volume_Å3_per_atom": 13.67, "magnetic_order": "none", "formation_energy_with_spin_orbit_eV_per_atom": -0.289, "band_gap_with_spin_orbit_eV": 0.0, "states_at_fermi_level_with_spin_orbit_per_eV_per_atom": 0.21, "dimensions_of_bonding": 3, "is_polar": false, "nearest_neighbours_Å": {"Si–Si": 2.53, "W–Si": 2.55, "Ta–Si": 2.58}, "neighbours": {"Ta": "10 Si (4 at 2.58, 4 at 2.68 and 2 at 2.72 Å) and 4 W at 3.20 Å", "W": "10 Si at 2.55 to 2.74 Å, 2 W at 3.18 Å and 2 Ta at 3.20 Å", "Si1": "5 Si (2 at 2.55, 1 at 2.61 and 2 at 2.73 Å), 2 W at 2.58 Å and 3 Ta (2 at 2.68 and 1 at 2.72 Å)", "Si2": "5 Si at 2.53 to 2.75 Å, 4 W (1 at 2.55, 2 at 2.67 and 1 at 2.74 Å) and 1 Ta at 2.58 Å"}, "lowest_mixture_of_other_formulas": [{"formula": "WSi2", "space_group": "I4/mmm", "share_of_atoms": 0.667, "formation_energy_eV_per_atom": -0.312, "structure_is_from": "the Materials Project"}, {"formula": "TaSi2", "space_group": "P6_422", "share_of_atoms": 0.333, "formation_energy_eV_per_atom": -0.46, "structure_is_from": "the Materials Project"}], "energy_above_that_mixture_meV_per_atom": 55}, "notes_on_the_results": {"notes": ["No lower state came from starting with parallel spins."]}, "run_times": {"relaxation_and_ground_state": ["The learned potential PET-MAD, first guess at the structure, which DFT may not use (9 atoms): 14 s on 4 vCPUs (AMD EPYC).", "Our DFT code, r²SCAN single point, 5 runs (9 atoms): from 10 s (288 k-points, light settings) to 20 s (756 k-points) on 4 vCPUs (AMD EPYC), summing to 74 s.", "Our DFT code, r²SCAN relaxation (9 atoms, 320 k-points, 6 steps): 8 s on 16 vCPUs (AMD EPYC).", "Our DFT code, r²SCAN single point with band energies (9 atoms, 360 k-points, bands at 301 k-points): 15 s on 16 vCPUs (AMD EPYC).", "Our DFT code, r²SCAN single point with density of states (9 atoms, 180 k-points, 1,440-point k-mesh for the density of states): 11 s on 16 vCPUs (AMD EPYC).", "Our DFT code, r²SCAN+SOC single point with density of states (9 atoms, 180 k-points, 1,440-point k-mesh for the density of states): 24 s on 16 vCPUs (AMD EPYC).", "Together these used 21 vCPU-minutes."]}}